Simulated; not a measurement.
{"formula": "V3O5F", "space_group": "P2_1", "property": "orbital make-up of the electronic states", "method": {"name": "r²SCAN+U (U = 1 eV on V), with Löwdin's projections of the states", "program": "our DFT code", "known_error": "In our tests on eleven compounds of Cr to Ni, VASP's U, which acts on other orbitals than our DFT code's, gave the d states 1 to 9 points more of the valence edge, in one made the lowest empty state another band's, and moved the d states' centre up by up to 0.4 eV and the anion's p down by up to 0.6 in the five where those were compared, while another choice of orbitals often changes a share by 10 to 60% of itself."}, "notes": ["Our DFT code projects the states on free atoms' orbitals, made orthogonal by Löwdin's method, and our own script averages over energy, so counts and shares are approximate.", "A shell's centre is the mean energy of the middle 80% of its filled states, over all its element's atoms, and its marks are the means around their 10% and 90% points. Its count includes its share of the bonds, so a formally empty shell has one too.", "What a shell has below the lowest energy that is counted, as in the 2s bands of N, O and F, is left out, so its count can be short.", "Energies are from the Fermi level, and states are counted down to −12 eV. A shell may have gaps between its marks, so its centre is a mean and needn't be a level. Weight in a distant band can pull a mark far out, and the centre too.", "The U lowers the filled states of the shell that it acts on and raises the empty ones, so these figures depend on its size.", "Densities of states are of both spins, and are converged to about 5%, except beside narrow peaks and in dips. Those at the Fermi level are averaged over about 0.1 eV, so beside a steep edge they take in its tail.", "The rest of the states lies in shells that aren't named, such as most elements' outer s, or in no orbital, as between the atoms. Most metals' empty p shells aren't projected on, so their neighbours' counts and shares take in part of that weight.", "The remaining notes are on the crystal's structure and ground state.", "r²SCAN+U can choose the wrong magnetic order, or give one to a crystal that really has none."], "caution": "The crystal's structure or ground state is in some doubt; see the notes after the results.", "values": {"filled_shells": {"V 3d": {"electrons_per_atom": 3.0, "centre_eV": -3.57, "lower_mark_eV": -6.8, "upper_mark_eV": -0.6}, "O 2p": {"electrons_per_atom": 4.9, "centre_eV": -4.52, "lower_mark_eV": -6.6, "upper_mark_eV": -2.6}, "F 2p": {"electrons_per_atom": 5.6, "centre_eV": -6.51, "lower_mark_eV": -7.7, "upper_mark_eV": -4.3}}, "states_at_the_fermi_level_per_eV_per_atom": 0.032, "mean_states_per_eV_per_atom_in_ranges_from_the_fermi_level": {"−1.5 to 0 eV": 0.29, "−0.3 to 0 eV": 0.043, "0 to 0.3 eV": 0.091, "0 to 1.5 eV": 0.33}, "shares_at_the_fermi_level_percent": {"V 3d": 83, "O 2p": 15, "F 2p": 1, "the rest": 1}, "states_at_the_fermi_level_per_eV_per_atom_of_its_element": {"V 3d": 0.078, "O 2p": 0.009, "F 2p": 0.003}}, "structure": {"cell": {"a": 5.436, "b": 4.513, "c": 7.51, "beta": 92.79}, "sites": [["V", "2a", 0.0704, 0, 0.3377], ["V", "2a", 0.2502, 0.4624, 0.9794], ["V", "2a", 0.4133, 0.9526, 0.6612], ["O", "2a", 0.0539, 0.1648, 0.1048], ["O", "2a", 0.1142, 0.7556, 0.56], ["O", "2a", 0.2074, 0.2638, 0.7669], ["O", "2a", 0.3815, 0.1428, 0.4284], ["O", "2a", 0.4498, 0.7556, 0.9098], ["F", "2a", 0.277, 0.6584, 0.2325]], "relaxed_in": "r²SCAN+U (U = 1 eV on V)", "starting_structure": "a calculated one from the Materials Project"}, "ground_state": {"method": "r²SCAN+U", "program": "our DFT code", "energy_above_hull_meV_per_atom": 11, "magnetic_order": "ferromagnetic"}, "notes_on_the_results": {"notes": ["Within 1.5 eV of the Fermi level the density of states, per eV and atom and averaged over about 0.1 eV, is highest (0.86) at −0.80 eV. It stays above half of that from −0.93 to −0.68 eV. Within 1.5 eV of the Fermi level it is lowest (0.030) at −0.05 eV.", "The remaining notes are on the crystal's structure and ground state.", "The crystal lies 11 meV per atom above another structure of this formula, one from the Materials Project in space group Pmn2_1.", "The electrons with a U may settle in several states, and this is the lowest that a search found in this cell.", "The crystal comes out as a metal with its U, which suits insulators: a U favours moments, and an order of charges or orbitals that would open a gap can be missed."]}, "run_times": {"this_property": ["Our DFT code, r²SCAN+U single point with density of states (18 atoms, 280 k-points, 1,620-point k-mesh for the density of states, spin-polarised): 4.8 min on 16 vCPUs (Intel Xeon)."]}}